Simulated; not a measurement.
{"formula": "LiVP2O7", "space_group": "P2_1", "property": "a calculation that gave no result", "of": {"calculation": "magnetocrystalline anisotropy", "settings": {"functional": "r2SCAN", "self-consistent": false}}, "method": {"name": "magnetocrystalline anisotropy, for the crystal as relaxed in r²SCAN+U (U = 1 eV on V)", "program": "dft"}, "notes": ["The remaining notes are on the crystal's structure and ground state.", "In our tests on oxides, the gap in r²SCAN with a U missed measured ones by 0.5 eV on average, and was about as often too wide as too narrow.", "r²SCAN+U can choose the wrong magnetic order, or give one to a crystal that really has none."], "structure": {"cell": {"a": 4.819, "b": 8.16, "c": 6.989, "beta": 108.83}, "sites": [["Li", "2a", 0.1733, 0, 0.1685], ["V", "2a", 0.2143, 0.359, 0.2275], ["P", "2a", 0.213, 0.0733, 0.5853], ["P", "2a", 0.4025, 0.6798, 0.0244], ["O", "2a", 0.0506, 0.5345, 0.3505], ["O", "2a", 0.1341, 0.1586, 0.3827], ["O", "2a", 0.1885, 0.8229, 0.9809], ["O", "2a", 0.2477, 0.516, 0.0072], ["O", "2a", 0.3898, 0.1819, 0.0999], ["O", "2a", 0.3997, 0.9216, 0.5888], ["O", "2a", 0.4058, 0.2064, 0.7439]], "relaxed_in": "r²SCAN+U (U = 1 eV on V)", "starting_structure": "a calculated one from the Materials Project"}, "ground_state": {"method": "r²SCAN+U", "program": "dft", "energy_above_hull_meV_per_atom": 0, "magnetic_order": "ferromagnetic"}, "notes_on_the_results": {"notes": ["The anisotropy is not settled, since spin–orbit coupling cants the spins or mixes the levels too strongly for second variation to hold. Second variation gives K = 0.063 MJ/m³, which isn't given as a value. Spin–orbit coupling is added to the collinear state by second variation. In r²SCAN the spin moments within atomic spheres are V 1.54 μB. This calculation leaves out the U, so its moments and gap differ from the ground state's. The net spin moment gives μ₀M = 0.18 T. Without spin–orbit coupling, and on a rough k-mesh, the gap is about 1.0 eV. The finest k-mesh has 320 points, with 146 empty bands and a smearing of 0.05 eV."]}, "run_times": {"this_calculation": ["r²SCAN single point with force-theorem magnetic anisotropy, 2 runs (22 atoms, 40 k-points, spin-polarised): 56 s and 2.9 min (320-point k-mesh for the non-self-consistent bands) on 16 vCPUs (AMD EPYC).", "pymatgen, Ewald sums of magnetic dipoles: 2 s on 4 vCPUs (Intel Xeon).", "Together these used 61 vCPU-minutes."]}}